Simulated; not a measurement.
{"formula": "BaO2", "space_group": "I4/mmm", "property": "relaxed structure and ground state", "method": {"name": "revPBE", "program": "dft", "in_general": "The crystal is relaxed with density functional theory in a plane-wave PAW code, using revPBE, a GGA functional, with spin. DFT starts from a learned potential's guess (PET-MAD or PET-OMat) where that lies near the starting structure, and from the starting structure too where the guess goes far. A few collinear magnetic orders are tried wherever a moment survives, and the relaxation keeps the starting symmetry unless such an order lowers it. All this is at 0 K, for perfectly ordered crystals, without zero-point energy, spin–orbit coupling, a Hubbard U or long-range dispersion forces."}, "structure": {"cell": {"a": 3.866, "c": 7.07}, "sites": [["Ba", "2a", 0, 0, 0], ["O", "4e", 0, 0, 0.3937]], "relaxed_in": "revPBE", "starting_structure": "a measured one from the Crystallography Open Database", "before_relaxation": {"space_group": "I4/mmm", "cell": {"a": 3.811, "c": 6.822}, "sites": [["Ba", "2a", 0, 0, 0], ["O", "4e", 0, 0, 0.391]]}}, "values": {"volume_Å3_per_atom": 17.61, "density_g_per_cm3": 5.32, "formation_energy_eV_per_atom": -1.721, "band_gap_eV": 2.48, "least_direct_gap_eV": 2.48, "magnetic_order": "none"}, "measured": ["Measured at an unlisted temperature: a = 3.811 Å and c = 6.822 Å (Wong-Ng and Roth, Physica C Superconductivity, 1994; COD 9013413). The relaxed volume is 6.7% larger. In the measured cell, the relaxed fractional coordinates put every atom within 0.02 Å of its measured place."], "notes_on_the_results": {"notes": ["Relaxed BaO₂: space group I4/mmm, 3 atoms in the primitive cell, 17.61 Å³ per atom, 5.32 g/cm³", "Neighbours: Ba has 10 O (2 at 2.78 and 8 at 2.84 Å). O has 1 O at 1.50 Å and 5 Ba (1 at 2.78 and 4 at 2.84 Å). The shortest Ba–Ba distance is 3.87 Å.", "Formation energy: −1.721 eV per atom, from bcc Ba (space group Im-3m) and O₂ molecules.", "Magnetism: no moments survive from a start with parallel spins.", "Band gap (revPBE): 2.48 eV, direct, at the zone-boundary point k = (0, 0, 1). Here k is in the reciprocal axes of the conventional cell."]}, "run_times": {"this_calculation": ["The learned potential PET-MAD, first guess at the structure, which DFT may not use (3 atoms): 10 s on 4 vCPUs (AMD EPYC).", "revPBE single point, 2 runs (3 atoms): 2 s (200 k-points, spin-polarised) and 2 s (800 k-points) on 4 vCPUs (Intel Xeon).", "revPBE relaxation (3 atoms, 200 k-points, 7 steps): 5 s on 4 vCPUs (Intel Xeon).", "revPBE single point with band energies, 2 runs (3 atoms, 200 k-points): 1 s (bands at 3 k-points) and 2 s (bands at 112 k-points) on 4 vCPUs (Intel Xeon).", "Together these used 88 vCPU-seconds."]}}